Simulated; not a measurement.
{"formula": "HfTi2S6", "space_group": "P-31m", "property": "effective masses", "method": {"name": "r²SCAN+rVV10 without spin–orbit coupling or phonons, as the bare bands' conductivity masses, averaged over each edge's carriers at 300 K", "program": "The DFT code and BoltzTraP2 26.3.1"}, "notes": ["A carrier's mass is the harmonic mean over directions.", "The distance to the next band is the least at one k-point, among the states within 0.1 eV of the edge.", "Coordinates of k are in the reciprocal axes of the conventional cell."], "caution": "Some of these results are doubtful; see the notes after them.", "structure": {"cell": {"a": 6.043, "c": 5.788}, "sites": [["Hf", "1a", 0, 0, 0], ["Ti", "2c", "1/3", "2/3", 0], ["S", "6k", 0.3446, 0, 0.2445]], "relaxed_in": "r²SCAN+rVV10", "starting_structure": "a calculated one from the Alexandria database"}, "values": {"electron_mass_mₑ": 0.74, "electron_masses_by_direction_mₑ": {"in the ab plane": 0.58, "along c": 1.6}, "electron_density_of_states_mass_mₑ": 2.1, "effective_density_of_conduction_states_at_300_K_per_cm3": 7.7e+19, "conduction_bottom_at": "L", "distance_to_the_next_conduction_band_eV": 0.22, "hole_mass_mₑ": 0.56, "hole_masses_by_direction_mₑ": {"in the ab plane": 1.1, "along c": 0.29}, "hole_density_of_states_mass_mₑ": 2.9, "effective_density_of_valence_states_at_300_K_per_cm3": 1.2e+20, "valence_top_at": "near k = (0.15, 0, 0)", "distance_to_the_next_valence_band_eV": 0.0}, "ground_state": {"method": "r²SCAN+rVV10", "program": "dft", "energy_above_hull_meV_per_atom": 14, "magnetic_order": "none"}, "notes_on_the_results": {"notes": ["HSE06 puts the valence top at Γ, so the holes' masses may differ from these.", "The gap of these bands, 0.52 eV, is well under HSE06's with spin–orbit coupling, 0.99, so a light band's mass is probably too light.", "The remaining notes are on the crystal's structure and ground state.", "At its size, the gap in r²SCAN+rVV10 is typically 20 to 40% too narrow, by our tests, and can be under half the real one."], "on_the_method": {"known_error": "These bands' gap is far from HSE06's, which our tests don't cover, and a light band's mass can then be off by a factor of two or more."}}, "run_times": {"this_property": ["r²SCAN+rVV10 single point with band energies, 2 runs (9 atoms, 150 k-points): 9 s (bands at 1 k-point) and 14 s (bands at 44 k-points) on 4 vCPUs (AMD EPYC).", "r²SCAN+rVV10 single point with band energies, 5 runs (9 atoms, 150 k-points): from 8 s (bands at 247 k-points) to 12 s (bands at 273 k-points) on 16 vCPUs (AMD EPYC), summing to 50 s.", "BoltzTraP2, band interpolation and Boltzmann transport (9 atoms, 6 bands, 772 irreducible k-points): 41 s on 4 vCPUs (AMD EPYC).", "Together these used 18 vCPU-minutes."]}}